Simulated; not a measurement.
{"formula": "Sm3FeAlS7", "space_group": "P6_3", "property": "band gap", "method": {"name": "HSE06, without phonons or spin–orbit coupling", "program": "our DFT code", "known_error": "In our tests on 44 magnetic insulators of 3d metals, HSE06 missed the measured gap, mostly an edge of absorption, by 0.7 eV on average, and was usually too wide."}, "notes": ["HSE06's band edges were sought on its k-mesh, at points where the ground state's bands lie at or near their edges, and where its own levels pointed to a narrower gap. So a place that symmetry doesn't fix is usually taken from those bands, and is only rough.", "Real 4f levels can lie within the gap, and absorb light below it.", "HSE06 can open a false gap in a magnetic chalcogenide, pnictide or intermetallic compound of V, Cr, Fe, Co or Ni that is really a metal, or make a real gap far too wide: in one of our tests three times the measured one.", "Excitations within a partly filled d shell can absorb light far below this gap.", "Coordinates of k are in the reciprocal axes of the conventional cell.", "The remaining notes are on the crystal's structure and ground state.", "Sm is calculated as trivalent, with its 4f electrons held in the core, so their moment and levels are left out. Its PAW file is pslibrary's, regenerated with an added f projector that was set by agreement with VASP.", "Sm's empty 4f level may really lie below the conduction band, and narrow the gap.", "r²SCAN can choose the wrong magnetic order, or give one to a crystal that really has none."], "caution": "The crystal's structure or ground state is in some doubt; see the notes after the results.", "values": {"band_gap_eV": 2.5, "gap_type": "indirect", "valence_top_at": "M", "conduction_bottom_at": "L", "least_direct_gap_eV": 2.81, "least_direct_gap_at": "near k = (0.5, 0, 0.25)"}, "structure": {"cell": {"a": 9.79, "c": 6.169}, "sites": [["Sm", "6c", 0.1528, 0.377, 0], ["Fe", "2a", 0, 0, 0.3202], ["Al", "2b", "1/3", "2/3", 0.4231], ["S", "2b", "1/3", "2/3", 0.784], ["S", "6c", 0.0935, 0.5714, 0.2738], ["S", "6c", 0.0985, 0.2347, 0.5797]], "relaxed_in": "r²SCAN", "starting_structure": "a calculated one from the Materials Project"}, "ground_state": {"method": "r²SCAN", "program": "our DFT code", "energy_above_hull_meV_per_atom": 3, "band_gap_eV": 0.73, "magnetic_order_without_4f_moments": "antiferromagnetic"}, "notes_on_the_results": {"notes": ["The remaining notes are on the crystal's structure and ground state.", "A distortion to a lower symmetry strains the crystal by up to 0.5% and shifts atoms by up to 0.04 Å, which is averaged out in the structure that is given."]}, "run_times": {"this_property": ["Our DFT code, HSE06 single point with band energies (24 atoms, 20 k-points, bands at 6 k-points, spin-polarised): 40 min on 16 vCPUs (AMD EPYC)."]}}